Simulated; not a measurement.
{"series": "A metal's adatom takes a ligand from the terrace and desorbs (the metal and its face: Mo on Mo(110); the element that it takes: Cl; the atoms of that element that it already has: 3; the atoms of that element on the cell's terrace: 6)", "what_changes": "its other ligands, which are O atoms", "about": "These values are gathered from the members' own records, and the series may have further members that aren't given here. A pair of members is compared in the methods that have both. The methods disagree on it if two put it in opposite orders, each by more than any stated margin, and it's otherwise too close to tell if one is within that margin. Signs are counted likewise. A percentage is null where the mean size is within the margin. Agreement between methods doesn't show that they're right.", "quantities": [{"quantity": "the barrier to the ligand's uptake, from the lowest earlier minimum, in eV", "methods_and_checks": ["Plane-wave PAW DFT on slabs in the DFT code, with no zero-point terms. A learned potential proposed the structures, r²SCAN+rVV10 converged them, and any other method is a single point on those. This sort of step hasn't been checked against measurements. In a related check of 14 measured bonds of H, O, Cl and I atoms to metals, r²SCAN+rVV10 overbound by a mean 12% (28% in the four with a halogen), where RPBE erred by 5%. RPBE has no dispersion term, so can put a state that dispersion binds, as it does a large adsorbed molecule, far too high. The methods' agreement is therefore also counted without it. Each member's path starts from just one arrangement. So a difference of several tenths of an eV, or as much as a barrier itself, may only reflect the side from which the ligand comes, or a missed path."], "members": [{"member": "0", "note": "Its own record lists a doubt. Its path ends 0.46 eV above the lowest adsorbed product found.", "r²SCAN+rVV10": 0.23, "rev-vdW-DF2": 0.17, "RPBE": 0.26}, {"member": "1", "note": "Its own record lists a doubt. Its saddle is very loose, or another motion's. One of its adsorbed product's ligands still sits in a hollow of the terrace. At the barrier's saddle another adsorbed Cl moves most. Its path ends 0.46 eV above the lowest adsorbed product found.", "r²SCAN+rVV10": 0.89, "rev-vdW-DF2": 0.84, "RPBE": 0.65}], "agreement": {"margin": 0.03, "all methods but RPBE": {"on_each_member's_sign": {"agree": 2, "disagree": 0}, "on_each_pair's_order": {"agree": 1, "disagree": 0}}, "all methods": {"on_each_member's_sign": {"agree": 2, "disagree": 0}, "on_each_pair's_order": {"agree": 1, "disagree": 0}}, "rev-vdW-DF2 against r²SCAN+rVV10": {"on_each_member's_sign": {"agree": 2, "disagree": 0}, "on_each_pair's_order": {"agree": 1, "disagree": 0}, "mean_difference": -0.055, "mean_absolute_difference_as_percent_of_the_mean_size": 9.8, "mean_absolute_difference_in_changes_between_members_as_percent_of_their_mean_size": 1.5}, "RPBE against r²SCAN+rVV10": {"on_each_member's_sign": {"agree": 2, "disagree": 0}, "on_each_pair's_order": {"agree": 1, "disagree": 0}, "mean_difference": -0.105, "mean_absolute_difference_as_percent_of_the_mean_size": 24.1, "mean_absolute_difference_in_changes_between_members_as_percent_of_their_mean_size": 40.9}}}, {"quantity": "the reaction energy of the ligand's uptake, to the lowest adsorbed product found, in eV", "methods_and_checks": ["Plane-wave PAW DFT on slabs in the DFT code, with no zero-point terms. A learned potential proposed the structures, r²SCAN+rVV10 converged them, and any other method is a single point on those. This sort of step hasn't been checked against measurements. In a related check of 14 measured bonds of H, O, Cl and I atoms to metals, r²SCAN+rVV10 overbound by a mean 12% (28% in the four with a halogen), where RPBE erred by 5%. RPBE has no dispersion term, so can put a state that dispersion binds, as it does a large adsorbed molecule, far too high. The methods' agreement is therefore also counted without it."], "members": [{"member": "0", "note": "Its own record lists a doubt.", "r²SCAN+rVV10": -0.77, "rev-vdW-DF2": -0.6, "RPBE": -0.8}, {"member": "1", "note": "Its own record lists a doubt. One of its adsorbed product's ligands still sits in a hollow of the terrace.", "r²SCAN+rVV10": 0.36, "rev-vdW-DF2": 0.26, "RPBE": 0.06}], "agreement": {"margin": 0.03, "all methods but RPBE": {"on_each_member's_sign": {"agree": 2, "disagree": 0}, "on_each_pair's_order": {"agree": 1, "disagree": 0}}, "all methods": {"on_each_member's_sign": {"agree": 2, "disagree": 0}, "on_each_pair's_order": {"agree": 1, "disagree": 0}}, "rev-vdW-DF2 against r²SCAN+rVV10": {"on_each_member's_sign": {"agree": 2, "disagree": 0}, "on_each_pair's_order": {"agree": 1, "disagree": 0}, "mean_difference": 0.035, "mean_absolute_difference_as_percent_of_the_mean_size": 23.9, "mean_absolute_difference_in_changes_between_members_as_percent_of_their_mean_size": 23.9}, "RPBE against r²SCAN+rVV10": {"on_each_member's_sign": {"agree": 2, "disagree": 0}, "on_each_pair's_order": {"agree": 1, "disagree": 0}, "mean_difference": -0.165, "mean_absolute_difference_as_percent_of_the_mean_size": 29.2, "mean_absolute_difference_in_changes_between_members_as_percent_of_their_mean_size": 23.9}}}, {"quantity": "the desorption energy of the lowest adsorbed product found, in eV", "methods_and_checks": ["Plane-wave PAW DFT on slabs in the DFT code, with no zero-point terms. A learned potential proposed the structures, r²SCAN+rVV10 converged them, and any other method is a single point on those. This sort of step hasn't been checked against measurements. In a related check of 14 measured bonds of H, O, Cl and I atoms to metals, r²SCAN+rVV10 overbound by a mean 12% (28% in the four with a halogen), where RPBE erred by 5%. RPBE has no dispersion term, so can put a state that dispersion binds, as it does a large adsorbed molecule, far too high. The methods' agreement is therefore also counted without it."], "members": [{"member": "0", "note": "Its own record lists a doubt.", "r²SCAN+rVV10": 5.49, "rev-vdW-DF2": 5.21, "RPBE": 2.9}, {"member": "1", "note": "Its own record lists a doubt. One of its adsorbed product's ligands still sits in a hollow of the terrace.", "r²SCAN+rVV10": 5.99, "rev-vdW-DF2": 5.36, "RPBE": 2.9}], "agreement": {"margin": 0.03, "all methods but RPBE": {"on_each_member's_sign": {"agree": 2, "disagree": 0}, "on_each_pair's_order": {"agree": 1, "disagree": 0}}, "all methods": {"on_each_member's_sign": {"agree": 2, "disagree": 0}, "on_each_pair's_order": {"agree": 0, "disagree": 0, "too_close_to_tell": 1}}, "rev-vdW-DF2 against r²SCAN+rVV10": {"on_each_member's_sign": {"agree": 2, "disagree": 0}, "on_each_pair's_order": {"agree": 1, "disagree": 0}, "mean_difference": -0.455, "mean_absolute_difference_as_percent_of_the_mean_size": 7.9, "mean_absolute_difference_in_changes_between_members_as_percent_of_their_mean_size": 70.0}, "RPBE against r²SCAN+rVV10": {"on_each_member's_sign": {"agree": 2, "disagree": 0}, "on_each_pair's_order": {"agree": 0, "disagree": 0, "too_close_to_tell": 1}, "mean_difference": -2.84, "mean_absolute_difference_as_percent_of_the_mean_size": 49.5, "mean_absolute_difference_in_changes_between_members_as_percent_of_their_mean_size": 100.0}}}, {"quantity": "the reaction energy, to the product in the gas, in eV", "methods_and_checks": ["Plane-wave PAW DFT on slabs in the DFT code, with no zero-point terms. A learned potential proposed the structures, r²SCAN+rVV10 converged them, and any other method is a single point on those. This sort of step hasn't been checked against measurements. In a related check of 14 measured bonds of H, O, Cl and I atoms to metals, r²SCAN+rVV10 overbound by a mean 12% (28% in the four with a halogen), where RPBE erred by 5%. RPBE has no dispersion term, so can put a state that dispersion binds, as it does a large adsorbed molecule, far too high. The methods' agreement is therefore also counted without it."], "members": [{"member": "0", "note": "Its own record lists a doubt.", "r²SCAN+rVV10": 4.71, "rev-vdW-DF2": 4.61, "RPBE": 2.1}, {"member": "1", "note": "Its own record lists a doubt. One of its adsorbed product's ligands still sits in a hollow of the terrace.", "r²SCAN+rVV10": 6.34, "rev-vdW-DF2": 5.63, "RPBE": 2.96}], "agreement": {"margin": 0.03, "all methods but RPBE": {"on_each_member's_sign": {"agree": 2, "disagree": 0}, "on_each_pair's_order": {"agree": 1, "disagree": 0}}, "all methods": {"on_each_member's_sign": {"agree": 2, "disagree": 0}, "on_each_pair's_order": {"agree": 1, "disagree": 0}}, "rev-vdW-DF2 against r²SCAN+rVV10": {"on_each_member's_sign": {"agree": 2, "disagree": 0}, "on_each_pair's_order": {"agree": 1, "disagree": 0}, "mean_difference": -0.405, "mean_absolute_difference_as_percent_of_the_mean_size": 7.3, "mean_absolute_difference_in_changes_between_members_as_percent_of_their_mean_size": 37.4}, "RPBE against r²SCAN+rVV10": {"on_each_member's_sign": {"agree": 2, "disagree": 0}, "on_each_pair's_order": {"agree": 1, "disagree": 0}, "mean_difference": -3.0, "mean_absolute_difference_as_percent_of_the_mean_size": 54.2, "mean_absolute_difference_in_changes_between_members_as_percent_of_their_mean_size": 47.2}}}]}